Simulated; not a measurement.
{"formula": "CH5MnO4P", "space_group": "Pnma", "property": "band gap and magnetic moments under pressure", "method": {"name": "r²SCAN+rVV10, from cells of slightly less and more volume with the shape and atoms relaxed, at 0 K", "program": "dft", "known_error": "In our tests of r²SCAN on nine mostly stiff crystals without moments, the gap's dE/d ln V was on average 1.0 eV from the measured one and its dE/dP 7 meV per GPa, though a soft crystal's error per GPa can be many times that, and those tests say nothing of a magnet's slopes."}, "notes": ["Its molecules, chains or layers are only weakly bound to one another, so the modulus, and any slope per GPa, is rough.", "The remaining notes are on the crystal's structure and ground state.", "Without a U, the gap in r²SCAN+rVV10 of a compound with moments on an open d shell can be several times too narrow.", "r²SCAN+rVV10 can choose the wrong magnetic order, or give one to a crystal that really has none."], "caution": "Some of these results are doubtful; see the notes after them.", "structure": {"cell": {"a": 16.972, "b": 5.778, "c": 4.82}, "sites": [["Mn", "4c", 0.2359, 0.25, 0.1777], ["H", "4c", 0.4645, 0.25, 0.0321], ["H", "8d", 0.018, 0.5969, 0.2178], ["H", "8d", 0.1472, 0.116, 0.7302], ["C", "4c", 0.4547, 0.25, 0.8084], ["P", "4c", 0.3513, 0.25, 0.7391], ["O", "4c", 0.1443, 0.25, 0.8525], ["O", "4c", 0.3381, 0.25, 0.4285], ["O", "8d", 0.186, 0.5362, 0.3839]], "relaxed_in": "r²SCAN+rVV10", "starting_structure": "a calculated one from the Materials Project"}, "values": {"gap_slope_with_pressure_meV_per_GPa": 38.0, "gap_slope_with_log_volume_eV": -0.74, "least_direct_gap_slope_with_log_volume_eV": -1.24, "log_moment_slope_with_log_volume": 0.01, "hydrostatic_bulk_modulus_GPa": 19.5}, "ground_state": {"method": "r²SCAN+rVV10", "program": "dft", "energy_above_hull_meV_per_atom": 40, "band_gap_eV": 3.36, "magnetic_order": "antiferromagnetic"}, "notes_on_the_results": {"notes": ["With 2% less and more volume (steps of 0.02 in ln V), and the shape and atoms relaxed, in the same magnetic order, the pressure changes by +0.44 and −0.34 GPa, which is a bulk modulus of 19.5 GPa. Each 1% of volume changes a by 0.72%, b by 0.13% and c by 0.15%.", "The r²SCAN+rVV10 gap changes by +13 meV when squeezed and by −16 meV when stretched, so dE/d ln V is −0.74 eV and dE/dP is 38.0 meV per GPa.", "The least direct gap changes by +25 meV when squeezed and by −25 meV when stretched, so its dE/d ln V is −1.24 eV and its dE/dP is 63.7 meV per GPa.", "The integral of the spin density's size, which is 0.41 μB per atom, changes by −0.02% when squeezed and by +0.02% when stretched, so d ln m/d ln V is 0.01.", "In this method a strain lowers the structure's energy, so it is mechanically unstable, and these results are for it with its symmetry kept.", "A slope of under 1 eV in the volume is within the method's error, so even its sign is unsure.", "The remaining notes are on the crystal's structure and ground state.", "The crystal's relaxation began in space group Pna2_1 with 48 atoms in the primitive cell, and ended within 0.03 Å of the higher symmetry of space group Pnma."]}, "run_times": {"this_property": ["r²SCAN+rVV10 relaxation in a fixed cell, 8 runs (48 atoms, 100 k-points, spin-polarised): from 56 s (1 step) to 3.3 min (8 steps) on 16 vCPUs (AMD EPYC), summing to 16 min.", "r²SCAN+rVV10 single point with band energies, 3 runs (48 atoms, 100 k-points, bands at 37 k-points, spin-polarised): 59 to 72 s each on 16 vCPUs (AMD EPYC), summing to 3.3 min.", "Together these used 5.2 vCPU-hours."]}}